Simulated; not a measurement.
{"formula": "GeSe", "space_group": "Imm2", "property": "spin–orbit splittings at the band edges", "method": {"name": "r²SCAN with spin–orbit coupling", "program": "dft", "known_error": "In our tests on 11 semiconductors with no atom heavier than tellurium, r²SCAN's split-off energies were typically 5% under the measured ones (in Carrier and Wei, arXiv:cond-mat/0403409), while its gaps are usually too narrow, and its spin splittings have had only one test against measurement (Sakano et al., arXiv:1205.3005)."}, "notes": ["The bands, and so the gap, were made self-consistent with spin–orbit coupling, with no atom moved.", "Coordinates of k are in the reciprocal axes of the conventional cell."], "caution": "The crystal's structure or ground state is in some doubt; see the notes after the results.", "structure": {"cell": {"a": 3.716, "b": 14.071, "c": 5.819}, "sites": [["Ge", "2a", 0, 0, 0], ["Ge", "4d", 0, 0.1738, 0.4941], ["Se", "2b", 0, 0.5, 0.7948], ["Se", "4d", 0, 0.2023, 0.0591]], "relaxed_in": "r²SCAN+rVV10", "starting_structure": "a calculated one from the Alexandria database"}, "values": {"r²SCAN_gap_without_the_coupling_eV": 0.7, "r²SCAN_gap_with_the_coupling_eV": 0.64, "valence_top_at": "near k = (0, 0.55, 0.34)", "conduction_bottom_at": "zone-boundary point k = (0.5, 0.5, 0)", "valence_spin_splitting_meV": 100, "conduction_spin_splitting_meV": 0, "conduction_spin_splitting_coefficient_α_eV_Å": 0.08}, "measured": ["Measured on GeSe (orthorhombic, Pnma): band gap 1.16 eV.", "Measured on GeSe (Pnma): band gap 1.13 eV (single crystal, room-temperature absorption)."], "ground_state": {"method": "r²SCAN+rVV10", "program": "dft", "energy_above_hull_meV_per_atom": 105, "magnetic_order": "none"}, "notes_on_the_results": {"notes": ["Without the coupling, neither edge is a threefold level that lies clear of the other bands, so no split-off energy is given.", "Spins at the valence edge: the band's two branches lie 103 meV apart. The edge lies 0.174 Å⁻¹ from the zone-boundary point k = (0, 0.5, 0.5), where time reversal makes them meet, and 71 meV higher than the band there. The mean of the two branches is higher at the edge too, and without the coupling the edge already lies 0.15 Å⁻¹ from that point. So it has been moved by something besides the splitting, and no linear coefficient describes it. Close to that point the band's branches part by 2αk, with α of 0.34 eV Å roughly along [0 0 1], 0.21 along [1 0 0], and next to nothing at right angles to both, which doesn't count as the edge's.", "Spins at the conduction edge: the band's two branches lie within 1 meV of each other. Near the zone-boundary point k = (0.5, 0.5, 0) they part by 2αk, with a linear coefficient α of 0.08 eV Å across [2 1 0] and next to nothing along it. The spins mix Rashba's pattern with Dresselhaus's. Their component along any one axis makes up at most 50% of their squared length, with each direction of k weighted by its splitting squared. Rashba's pattern makes up 26% of the spins' squared length, with the same weights.", "The remaining notes are on the crystal's structure and ground state.", "The crystal lies 105 meV per atom above another structure of this formula, one from Alexandria in space group R-3m, whose strongest bonds, judged by their lengths, form layers.", "Another structure of this formula, a measured one (COD 1528768) in space group Pnma, whose strongest bonds, judged by their lengths, form layers, lies 76 meV per atom below the crystal.", "At its size, the gap in r²SCAN+rVV10 is typically 20 to 40% too narrow, by our tests, and can be under half the real one."]}, "run_times": {"this_property": ["r²SCAN single point, 2 runs (6 atoms): 12 s (60 k-points) and 29 s (320 k-points) on 4 vCPUs (Intel Xeon).", "r²SCAN single point with band energies, 4 runs (6 atoms, 200 k-points): from 16 s (bands at 10 k-points) to 47 s (bands at 142 k-points) on 4 vCPUs (Intel Xeon), summing to 1.7 min.", "r²SCAN+SOC single point with band energies (6 atoms, 96 k-points, with a search for the band edges over many further k-points): 28 s on 16 vCPUs (Intel Xeon).", "Together these used 17 vCPU-minutes."]}}